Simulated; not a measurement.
{"step": "Rh(CH2CHCH2)(CO)2* → Rh(CH2CCH2)(CO)2* + H*", "covered_by": "CH2CHCH2*, 6 in the cell, or 3.8 a nm²", "face": "MnP-type RhSi(011)", "about": "Part of a network of reactions for the thermal atomic layer deposition of RhSi on itself. The slab was cut from the crystal at rev-vdW-DF2's lattice (a = 5.570, b = 3.107, c = 6.393 Å), and is 7.0 Å thick, with its lowest 50% of atoms held and Si outermost. In rev-vdW-DF2 it had the lowest surface energy of 38 endings of 9 low-index faces that aren't polar, each in its smallest cell, at chemical potentials midway between those of the film's equilibria with its two neighbouring solids. In rev-vdW-DF2's tests of this slab with Cl, CO and an adatom, a finer k-mesh than the energies' moved an energy of adsorption by up to 0.02 eV (1.2%), and more held layers by 0.05 eV (3.8%), where the percentages are of those energies' mean size. The film is taken to be this form of the crystal, though it may grow in another, or be amorphous.", "method": "Plane-wave PAW DFT in our DFT code. rev-vdW-DF2 made the structures and vibrations, from starts that learned potentials proposed, and r²SCAN+rVV10, optB88-vdW and RPBE are single points on those structures. optB88-vdW is close kin to rev-vdW-DF2, so their agreement shows little. RPBE has no dispersion, so it binds large fragments too weakly, to the slab and to each other. A star marks what is adsorbed. Energies are electronic, with no zero-point energy unless they say so. PET-MAD ran with D3 dispersion. The slab is Rh48Si48, with its lowest 48 atoms held, in a cell of 1.58 nm² by 25 Å, with a dipole correction. Its k-mesh is 2×2 shifted for structures and 2×2 shifted for energies, which are extrapolated from a Gaussian smearing of 0.2 eV. Each energy had a search for lower electronic states. rev-vdW-DF2's also tested for a magnet, and the other methods have spin only where it found one. In a bond or a structure the slab's atoms are marked (s) and the layer's (l), and z is from the slab's highest atom under the layer alone. Atoms count as bonded within 1.22 times the sum of their covalent radii plus 0.1 Å, and hollows of different stacking aren't told apart. Wavenumbers are with the slab held still, so by the reduced mass the stretch of a bond to one of its atoms is too low, by up to about half where that atom is much the lighter. The layer is held still too, so the stretch of a heavy atom's bond to one of its light atoms can be several times too low. The layer's copies are spectators, and whatever the equation names is added to them. Every structure has that same count, which stay whole on the slab but are arranged anew, and its energy is taken against the layer alone, as its own search arranged it, which needn't be the lowest way. What is added can squeeze the spectators into the rest of a small cell, which can cost more than on a wide face at this coverage. Only a metal atom that is added, bare or in a complex, may bond to spectators, and not if one of its ligands is their like. Any other bond to one counts as another species, and so as another step. Whether such a layer would form, or last at a process's temperature, isn't tested here. Each reactant and product is at its lowest found, in a cell of its own with the whole layer. But Rh(CH2CHCH2)(CO)2* was sought by landing the free molecule, so a lower form may lie behind a barrier. A path may pass through such a form, and the values still count from the given one.", "the_layer_alone_in_rev-vdW-DF2": {"copies_by_their_bonds": {"C to 1 Rh (×2); C to 1 Si": 3, "C to 1 Si": 2, "C to 1 Rh; C to 1 Si (×2)": 1}}, "search": "The learned potential PET-MAD began 18 scans and 40 guesses with the bonds half made, tried tops in 112 further arrangements of the spectators, and refined the lowest. DFT tried 1 of its lowest paths, and a lower one may exist. Moves between sites, of the spectators too, are taken to be faster than the step.", "known_errors": ["Against 15 barriers of small molecules on Ru, Rh, Ir and NiAl, derived from measurements (three are those of functionals that match molecular beams, one of them RPBE), the mean absolute error was 0.41 eV (46% of the mean size) in rev-vdW-DF2, 0.50 (55%) in r²SCAN+rVV10, 0.35 (39%) in optB88-vdW and 0.16 (18%) in RPBE. On average rev-vdW-DF2 put the 7 from the gas 0.56 eV (77%) too low, the 5 splittings on the surface 0.29 eV (31%) too low and the 3 recombinations 0.28 eV (22%) too high. In rev-vdW-DF2, 29 differences between them of over 0.2 eV (0.87 on average) were 58% off, and 86% had the right sign. So rev-vdW-DF2 missed our pass mark (0.2 eV and 25%, with differences under 50% off and 85% right in sign). RPBE met it. Trends between faces are barely tested. No measured case had a halogen, a precursor or a large ligand, or was on Mo or a silicide.", "In all 26 whole reactions that were checked against tabulated enthalpies (of metal halides, carbonyls and RuO₄), all four methods put the way from the gaseous precursor to the film too far uphill, by a mean 1.6 to 1.9 eV a molecule (47% to 57% of the mean size). Their spread doesn't show this error, and how it's shared among the steps is unknown.", "That check is of clean faces. Among spectators only two values were checked, water's binding among O on Ru and CO's barrier to burning among O on Rh (with 0.44 of a layer, against the measured 0.5), and the mean absolute error was 0.18 eV (20% of the mean size) in rev-vdW-DF2, 0.33 (37%) in r²SCAN+rVV10, 0.18 (21%) in optB88-vdW and 0.27 (30%) in RPBE. These are too few for a pass.", "A lower arrangement may exist. A fragment that is no step's reactant has seldom had such a start.", "Of 161 random states and tops on covered faces, a search twice as long from another seed found one lower by over 0.1 eV for 29 (18%), by 1.12 eV at most, and only a higher one for 25. It found one for 1 of the 2 that had none.", "In 14 random cases with no spin in the narrower cells, VASP's r²SCAN+rVV10 gave the saddles' heights over their two ends within 0.008 eV of this program's on average (1.0% of their mean size), and 0.04 eV at worst."], "outcome": "The top is a saddle that was converged on DFT's forces, with a negative curvature along its mode. DFT relaxations from its two sides gave the structures before and after it. Those could stop at 0.05 eV/Å, so either may be a shelf and no true minimum.", "top_above_the_reactants_eV": {"covered": {"rev-vdW-DF2": 1.49, "r²SCAN+rVV10": 1.63, "optB88-vdW": 1.5, "RPBE": 1.33, "range": "0.30 eV, 20% of their mean size (0.14 eV without RPBE)"}, "clean": {"rev-vdW-DF2": 1.81, "r²SCAN+rVV10": 1.97, "optB88-vdW": 1.81, "RPBE": 1.72}}, "top_above_the_free_molecule_eV": {"covered": {"r²SCAN+rVV10": -0.5, "optB88-vdW": -0.13, "RPBE": 2.45, "signs": "differ, but only by RPBE's"}, "clean": {"rev-vdW-DF2": -1.02, "r²SCAN+rVV10": -1.18, "optB88-vdW": -0.92, "RPBE": 0.68}}, "rise_of_the_top_from_the_clean_face_eV": {"r²SCAN+rVV10": 0.68, "RPBE": 1.77, "signs": "agree"}, "rates": {"about": "By transition-state theory, at kT/h over the highest in free energy of the top and the two sides, with no tunnelling, diffusion or count of equivalent paths. Where two fragments meet, a constant is per site, and is to be multiplied by both coverages. The adsorbate's atoms vibrate harmonically on a rigid slab, with imaginary modes and those under 50 cm⁻¹ raised to that, which understates the entropy of what is loosely bound. They leave out the layer's own vibrations and the entropy of its arrangements. The products apart have no energy here, so no rise to them is counted.", "°C": [200, 300, 400], "forward": {"rev-vdW-DF2_zero_point_change_to_the_top_eV": -0.18, "rev-vdW-DF2_prefactor_over_the_top_at_300_°C_per_s": "3.2e+13", "log10_rate_constant_per_s": {"rev-vdW-DF2": [-0.6, 2.0, 3.8], "r²SCAN+rVV10": [-2.0, 0.8, 2.8], "optB88-vdW": [-0.6, 1.9, 3.7], "RPBE": [1.2, 3.4, 5.0], "range": [3.2, 2.6, 2.2], "range_without_RPBE": [1.4, 1.2, 1.0]}}, "from_the_gas": {"about": "Of an ideal gas that is trapped at every collision, and then either leaves or takes this step, on 15 sites a nm². It assumes a free way to where the path begins, which may be a ready hole in the layer, so the real chance may be orders of magnitude lower.", "collisions_per_site_and_s_at_10_Pa": [5700.0, 5200.0, 4800.0], "log10_chance_per_collision_if_the_way_in_is_free": {"rev-vdW-DF2": [-4.5, -5.0, -5.3], "r²SCAN+rVV10": [-1.5, -2.5, -3.2], "optB88-vdW": [-5.5, -5.8, -6.0], "RPBE": [-33.0, -28.5, -25.3], "range": [31.5, 26.0, 22.1], "range_without_RPBE": [4.0, 3.3, 2.8]}}}, "in_rev-vdW-DF2": {"apart": {"Rh(CH2CHCH2)(CO)2*": "Rh to 4 Rh and 2 Si; C to 1 Si; C to 1 Rh (×2)"}, "along_the_path": {"before": {"eV_against_the_top_on_the_structures_mesh": -1.49, "parting_C5–H6_Å": 1.09, "bonded": "Rh to 4 Rh and 2 Si; C to 1 Si; C to 1 Rh (×2)"}, "top": {"eV_against_the_top_on_the_structures_mesh": 0.0, "parting_C5–H6_Å": 1.72, "bonded": "Rh to 4 Rh and 2 Si; C to 1 Si; C to 1 Rh (×2)"}, "after": {"eV_against_the_top_on_the_structures_mesh": -0.39, "parting_C5–H6_Å": 2.5, "bonded": "Rh to 4 Rh and 2 Si; C to 1 Si; H to 1 Rh; C to 1 Rh (×2)"}}, "at_the_top": {"bonds_to_the_slab_Å": {"Rh1–Si(s)": [2.42, 2.43], "Rh1–Rh(s)": [2.75, 2.82, 2.82, 2.84], "C2–Si(s)": [1.93], "C10–Rh(s)": [2.06], "C12–Rh(s)": [2.06]}, "own_bonds_Å": {"Rh1–C5": 2.17, "C2–C5": 1.49, "Rh1–H6": 1.6, "C5–C7": 1.34, "Rh1–C10": 2.0, "C10–O11": 1.19, "Rh1–C12": 2.03, "C12–O13": 1.18}, "bader_charge_e": -1.45, "bader_charges_e": {"Rh1": -0.03, "C2": -0.63, "C5": -0.19, "C7": -0.05, "C10": 0.8, "O11": -1.13, "C12": 0.79, "O13": -1.12}, "work_function_eV": {"the_layer_alone": 4.11, "with_it": 4.42}, "wavenumbers_cm-1": "778i 69 111 134 154 156 166 222 239 267 273 311 367 396 415 427 442 458 485 543 568 637 678 851 862 911 1040 1057 1104 1368 1387 1593 1769 1790 1947 2913 3004 3063 3114", "to_the_nearest_spectators_Å": ["O13–H(l) 2.14", "O11–H(l) 2.18", "C2–H(l) 2.24"], "structure_Å": "Rh1 0.00 0.00 0.73; C2 1.60 -1.92 2.31; H3 2.49 -2.12 2.93; H4 0.91 -2.75 2.45; C5 0.88 -0.64 2.60; H6 1.42 0.39 1.34; C7 0.84 -0.01 3.78; H8 1.28 -0.48 4.67; H9 0.35 0.96 3.92; C10 -0.10 1.94 1.23; O11 0.26 2.55 2.18; C12 -1.89 -0.37 1.38; O13 -2.41 -0.42 2.43; Si(s) -0.21 0.00 -1.70; Rh(s) -2.48 -0.28 -0.60; Rh(s) 1.87 1.18 -1.02; Rh(s) -0.86 2.20 -0.67; Rh(s) -0.48 -2.33 -0.82; Si(s) 1.71 -1.68 0.40; H(l) -3.36 -2.29 2.06; H(l) 1.46 4.23 1.49; H(l) 3.21 -0.36 2.16"}}, "notes": ["In RPBE the reactant lies above the free molecule at this structure, so barriers and rates from that state mean little there."], "doubts": ["The barrier to getting through the layer from the gas has no estimate here, and may be what limits this step."], "notes_on_the_results": {"doubts": ["The top, with the layer, moves an atom of the slab by about 0.89 Å, so it doesn't simply lie on the face as that was cut."]}, "run_times": ["a search for a fragment's layers with the learned potential PET-MAD (208 atoms): 9,397 s on 16 vCPUs (AMD EPYC).", "anneals by molecular dynamics, and relaxations with a learned potential, and not DFT (144 atoms): 62 s on one shared H100.", "relaxations with a learned potential, and not DFT (144 atoms): 2 s on one shared H100.", "rev-vdW-DF2 relaxation of a slab in our DFT code, 5 runs (144 atoms): 214 to 905 s each on 16 vCPUs (AMD EPYC, Intel Xeon).", "rev-vdW-DF2 single point on a slab in our DFT code, with a search for lower electronic states, 3 runs (144 to 157 atoms): 33 to 573 s each on 16 vCPUs (AMD EPYC, Intel Xeon).", "a search for a fragment's poses with the learned potential PET-MAD (109 atoms): 1,769 s on 16 vCPUs (AMD EPYC).", "a search for a step's saddles with the learned potential PET-MAD, 2 runs (109 to 157 atoms): 1,279 to 4,186 s each on 16 vCPUs (AMD EPYC).", "a search for a fragment's poses among spectators with the learned potential PET-MAD (157 atoms): 2,795 s on 16 vCPUs (AMD EPYC).", "rev-vdW-DF2 search for a saddle and its ends in our DFT code, with the learned potential PET-MAD choosing the steps (157 atoms): 1,495 s on 16 vCPUs (Intel Xeon).", "r²SCAN+rVV10 single point on a slab in our DFT code, with a search for lower electronic states, 2 runs (144 to 157 atoms): 297 to 300 s each on 16 vCPUs (AMD EPYC, Intel Xeon).", "optB88-vdW single point on a slab in our DFT code, with a search for lower electronic states, 2 runs (144 to 157 atoms): 72 to 88 s each on 16 vCPUs (AMD EPYC, Intel Xeon).", "RPBE single point on a slab in our DFT code, with a search for lower electronic states, 2 runs (144 to 157 atoms): 36 to 48 s each on 16 vCPUs (AMD EPYC).", "rev-vdW-DF2 force constants of an adsorbate by finite differences in our DFT code, 3 runs (157 atoms): 1,218 to 2,567 s each on 16 vCPUs (Intel Xeon)."]}